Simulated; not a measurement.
{"formula": "RbAcMnSe3", "space_group": "P2_1/m", "property": "magnetic ground state among collinear orders", "method": {"name": "r²SCAN+rVV10", "program": "dft", "known_error": "On insulators without a U in our tests, it told rightly whether a magnet has a net moment or is an antiferromagnet in 124 of 135, missed measured ordered moments by 0.4 μB on average, and gave an order to 9 of 22 that really have none."}, "notes": ["The moments are spins alone, and a site's is that within a sphere whose radius is about 0.4 of its atom's shortest bond.", "A label such as Se1 counts that element's sites, in the structure's order.", "The values with spin–orbit coupling rest on a further run, with no atom moved and the spins started along c. All the others leave it out.", "Without a U, the gap in r²SCAN+rVV10 of a compound with moments on an open d shell can be several times too narrow."], "caution": "Some of these results are doubtful; see the notes after them.", "values": {"magnetic_order": "antiferromagnetic", "kind_of_order_is_decided_in_this_method": true, "net_moment_μB_per_formula_unit": 0.0, "site_moments_μB": {"Mn": [4.14, -4.14], "Se1": [0.03, -0.03]}, "with_spin_orbit": {"sizes_of_spin_moments_μB": {"Mn": 4.14}}, "without_it_on_the_same_k_points": {"sizes_of_spin_moments_μB": {"Mn": 4.14}}, "list_of_orders": [{"order": "the ground state's order (spins opposed in all of the Mn–Mn pairs at 3.20 Å, all at 8.66 Å and all at 8.90 Å)", "energy_meV_per_magnetic_atom": -146}, {"order": "spins opposed in all of the Mn–Mn pairs at 3.20 Å, all at 8.66 Å and none at 8.90 Å", "energy_meV_per_magnetic_atom": -146}, {"order": "spins opposed in all of the Mn–Mn pairs at 3.20 Å, none at 8.66 Å and none at 8.90 Å", "energy_meV_per_magnetic_atom": -145}, {"order": "spins opposed in all of the Mn–Mn pairs at 3.20 Å, none at 8.66 Å and all at 8.90 Å", "energy_meV_per_magnetic_atom": -145}, {"order": "parallel spins", "energy_meV_per_magnetic_atom": 0}]}, "structure": {"cell": {"a": 9.607, "b": 4.436, "c": 9.857, "beta": 102.46}, "sites": [["Rb", "2e", 0.1815, 0.25, 0.2181], ["Mn", "2e", 0.0781, 0.25, 0.5943], ["Ac", "2e", 0.6614, 0.25, 0.1562], ["Se", "2e", 0.1133, 0.25, 0.8506], ["Se", "2e", 0.5587, 0.25, 0.8389], ["Se", "2e", 0.8181, 0.25, 0.4823]], "relaxed_in": "r²SCAN+rVV10", "starting_structure": "a calculated one from the Alexandria database"}, "ground_state": {"method": "r²SCAN+rVV10", "program": "dft", "energy_above_hull_meV_per_atom": 65}, "notes_on_the_results": {"notes": ["By their coarse meshes of k-points, the list's energies can be several meV off.", "Spins are opposed in all of the Mn–Mn pairs at 3.07 Å and in none at 4.44 Å. The spins form alternating (010) layers, 2.2 Å apart.", "This is the lowest state found from nine collinear starts. The list's distances and energies, per Mn, are from rougher runs with fewer k-points, on the structure relaxed from parallel spins. With the two compared states relaxed and with the full k-points, this state lies 169 meV per Mn below parallel spins. The list leaves out further states, from −105 up."]}}